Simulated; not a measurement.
{"formula": "C7H13ClN2O", "space_group": "P-1", "property": "effective masses", "method": {"name": "r²SCAN+rVV10 without spin–orbit coupling or phonons, as the bare bands' conductivity masses, averaged over each edge's carriers at 300 K", "program": "The DFT code and BoltzTraP2 26.3.1"}, "notes": ["A carrier's mass is the harmonic mean over directions.", "The distance to the next band is the least at one k-point, among the states within 0.1 eV of the edge.", "A density-of-states mass gives the effective density of states at 300 K, and can lie under the conductivity mass where a band isn't parabolic.", "Values are capped at 50 mₑ. A heavier mass is only rough, and the interpolation's noise can make it far too light.", "Coordinates of k are in the reciprocal axes of the conventional cell.", "The remaining notes are on the crystal's structure and ground state.", "In a crystal of molecules, the gap in r²SCAN+rVV10 was typically 35 to 45% narrower than by G₀W₀ in our tests."], "structure": {"cell": {"a": 6.61, "b": 6.881, "c": 9.798, "alpha": 89.18, "beta": 87.59, "gamma": 73.1}, "sites": [["C", "2i", 0.0409, 0.142, 0.3334], ["C", "2i", 0.1126, 0.2414, 0.0942], ["C", "2i", 0.0871, 0.748, 0.9354], ["C", "2i", 0.1518, 0.7171, 0.0748], ["C", "2i", 0.1928, 0.2065, 0.2349], ["C", "2i", 0.2478, 0.767, 0.8274], ["C", "2i", 0.3322, 0.7513, 0.5793], ["H", "2i", 0.0436, -0.0156, 0.3177], ["H", "2i", 0.0746, 0.1641, 0.4391], ["H", "2i", 0.0364, 0.6978, 0.1529], ["H", "2i", 0.1795, 0.5764, 0.6864], ["H", "2i", 0.2217, 0.2611, 0.0126], ["H", "2i", 0.2225, 0.3455, 0.2719], ["H", "2i", 0.2768, 0.7141, 0.4827], ["H", "2i", 0.2703, 0.9186, 0.8254], ["H", "2i", 0.3454, 0.0886, 0.2338], ["H", "2i", 0.3407, 0.9069, 0.5784], ["H", "2i", 0.4002, 0.6554, 0.8438], ["H", "2i", 0.4861, 0.6456, 0.5992], ["H", "2i", 0.4998, 0.7034, 0.2652], ["O", "2i", 0.3614, 0.6829, 0.247], ["N", "2i", 0.1797, 0.729, 0.6897], ["N", "2i", 0.3383, 0.7161, 0.1069], ["Cl", "2i", 0.2289, 0.2781, 0.6539]], "relaxed_in": "r²SCAN+rVV10", "starting_structure": "a measured one from the Crystallography Open Database"}, "values": {"electron_mass_mₑ": 7.8, "electron_masses_by_direction_mₑ": {"at 3° from b": 2.8, "at 4° from the normal to the bc plane": "over 50", "normal to the ab plane": "over 50"}, "electron_density_of_states_mass_mₑ": 8.9, "effective_density_of_conduction_states_at_300_K_per_cm3": 6.7e+20, "conduction_bottom_at": "zone-boundary point k = (0, 0.5, 0)", "distance_to_the_next_conduction_band_eV": 0.34, "hole_mass_mₑ": 7.3, "hole_masses_by_direction_mₑ": {"at 7° from b": 3.4, "at 7° from the normal to the bc plane": 9.2, "normal to the ab plane": "over 50"}, "hole_density_of_states_mass_mₑ": 6.5, "effective_density_of_valence_states_at_300_K_per_cm3": 4.1e+20, "valence_top_at": "zone-boundary point k = (0.5, 0, 0.5)", "distance_to_the_next_valence_band_eV": 0.36}, "ground_state": {"method": "r²SCAN+rVV10", "program": "dft", "energy_above_hull_meV_per_atom": 234, "magnetic_order": "none"}, "notes_on_the_results": {"notes": ["Electrons, whose edge lies at the zone-boundary point k = (0, 0.5, 0): 2.75 mₑ at 3° from b, 55 at 4° from the normal to the bc plane and 470 normal to the ab plane, with a harmonic mean of 7.81. Their density-of-states mass, with all bands and valleys, is 8.91 mₑ. At the edge's own wavevector, the next band lies 0.51 eV higher. Among the states within 0.1 eV of the edge, that vertical distance falls to about 0.34 eV.", "Holes, whose edge lies at the zone-boundary point k = (0.5, 0, 0.5): 3.38 mₑ at 7° from b, 9.22 at 7° from the normal to the bc plane and 160 normal to the ab plane, with a harmonic mean of 7.30. Their density-of-states mass, with all bands and valleys, is 6.46 mₑ. At the edge's own wavevector, the next band lies 0.55 eV lower. Among the states within 0.1 eV of the edge, that vertical distance falls to about 0.36 eV.", "The remaining notes are on the crystal's structure and ground state.", "Its volume ends 7% smaller than in the measured structure from which it began. The calculation leaves out thermal and zero-point expansion."], "on_the_method": {"known_error": "We have no test on crystals of molecules or on bands as narrow as its electrons' and holes', whose masses depend strongly on the functional, and whose real carriers often hop as small polarons."}}, "run_times": {"this_property": ["r²SCAN+rVV10 single point with band energies, 4 runs (48 atoms, 24 k-points): from 13 s (bands at 74 k-points) to 30 s (bands at 320 k-points) on 16 vCPUs (AMD EPYC), summing to 85 s.", "BoltzTraP2, band interpolation and Boltzmann transport (48 atoms, 4 bands, 338 irreducible k-points): 3 s on 4 vCPUs (Intel Xeon).", "Together these used 23 vCPU-minutes."]}}